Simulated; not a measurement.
{"fragment": "AlCl3", "formula": "AlCl3", "covered_by": "Cl*, 10 in the cell, or 8.6 a nm²", "face": "Al₃Sc(111)", "about": "Part of a network of reactions for the thermal atomic layer deposition of Al3Sc on itself. The slab was cut from the crystal at rev-vdW-DF2's lattice (a = 4.094 Å), and is 7.3 Å thick, with its lowest 50% of atoms held and Al and Sc outermost. In rev-vdW-DF2 it had the lowest surface energy of 9 endings of 5 low-index faces that aren't polar, each in its smallest cell, at chemical potentials midway between those of the film's equilibria with its two neighbouring solids. In rev-vdW-DF2's tests of this slab with Cl, CO and an adatom, a finer k-mesh than the energies' moved an energy of adsorption by up to 0.03 eV (2.3%), a wider cell (where the site was the same) by 0.04 eV (2.8%), and more held layers by 0.11 eV (7.6%), where the percentages are of those energies' mean size.", "method": "Plane-wave PAW DFT in our DFT code. rev-vdW-DF2 made the structures and vibrations, from starts that learned potentials proposed, and r²SCAN+rVV10, optB88-vdW and RPBE are single points on those structures. optB88-vdW is close kin to rev-vdW-DF2, so their agreement shows little. RPBE has no dispersion, so it binds large fragments too weakly, to the slab and to each other. A star marks what is adsorbed. Energies are electronic, with no zero-point energy unless they say so. PET-MAD ran with D3 dispersion. The slab is Al48Sc16, with its lowest 32 atoms held, in a cell of 1.16 nm² by 25 Å, with a dipole correction. Its k-mesh is 2×2 shifted for structures and 3×3 shifted for energies, which are extrapolated from a Gaussian smearing of 0.2 eV. Each energy had a search for lower electronic states. rev-vdW-DF2's also tested for a magnet, and the other methods have spin only where it found one. In a bond or a structure the slab's atoms are marked (s) and the layer's (l), and z is from the slab's highest atom under the layer alone. Atoms count as bonded within 1.22 times the sum of their covalent radii plus 0.1 Å, and hollows of different stacking aren't told apart. Wavenumbers are with the slab held still, so by the reduced mass the stretch of a bond to one of its atoms is too low, by up to about half where that atom is much the lighter. The layer is held still too, so the stretch of a heavy atom's bond to one of its light atoms can be several times too low. The layer's copies are spectators, and whatever the equation names is added to them. Every structure has that same count, which stay whole on the slab but are arranged anew, and its energy is taken against the layer alone, as its own search arranged it, which needn't be the lowest way. What is added can squeeze the spectators into the rest of a small cell, which can cost more than on a wide face at this coverage. Only a metal atom that is added, bare or in a complex, may bond to spectators, and not if one of its ligands is their like. Any other bond to one counts as another species, and so as another step. Whether such a layer would form, or last at a process's temperature, isn't tested here.", "the_layer_alone_in_rev-vdW-DF2": {"copies_by_their_bonds": {"Cl to 1 Al and 1 Sc": 10}}, "known_errors": ["Against 9 binding energies of H, O and small molecules on Ru, Rh and Ir, derived from measurements, the mean absolute error was 0.33 eV (29% of the mean size) in rev-vdW-DF2, 0.49 (43%) in r²SCAN+rVV10, 0.33 (29%) in optB88-vdW and 0.29 (25%) in RPBE. In rev-vdW-DF2, all of them were too strong. RPBE's error is mostly that of NH₃ and two alkanes, which it binds too weakly or not at all. In rev-vdW-DF2, 7 differences between them of over 0.2 eV (0.61 on average) were 25% off, and 100% had the right sign. So rev-vdW-DF2 missed our pass mark (0.2 eV and 25%, with differences under 50% off and 85% right in sign). Trends between faces are barely tested. No measured case had a halogen, a precursor or a large ligand, or was on Mo or a compound.", "In all 26 whole reactions that were checked against tabulated enthalpies (of metal halides, carbonyls and RuO₄), all four methods put the way from the gaseous precursor to the film too far uphill, by a mean 1.6 to 1.9 eV a molecule (47% to 57% of the mean size). Their spread doesn't show this error, and how it's shared among the steps is unknown.", "That check is of clean faces. Among spectators only two values were checked, water's binding among O on Ru and CO's barrier to burning among O on Rh (with 0.44 of a layer, against the measured 0.5), and the mean absolute error was 0.18 eV (20% of the mean size) in rev-vdW-DF2, 0.33 (37%) in r²SCAN+rVV10, 0.18 (21%) in optB88-vdW and 0.27 (30%) in RPBE. These are too few for a pass.", "A lower arrangement may exist. A fragment that is no step's reactant has seldom had such a start.", "Of 161 random states and tops on covered faces, a search twice as long from another seed found one lower by over 0.1 eV for 29 (18%), by 1.12 eV at most, and only a higher one for 25. It found one for 1 of the 2 that had none.", "In 14 random cases with no spin in the narrower cells, VASP's r²SCAN+rVV10 gave the saddles' heights over their two ends within 0.008 eV of this program's on average (1.0% of their mean size), and 0.04 eV at worst."], "search": "The learned potential PET-MAD relaxed 56 starts, and then 32 changes to the lowest. The starts brought the free molecule down onto the layer or into a hole in it, or took its poses from the clean face, so a lower form may lie behind a barrier. Some were set aside, as it bonded to a spectator (40 starts); a spectator rose out of contact with the slab (4 starts). Another learned potential relaxed the lowest again. DFT relaxed 5 of the proposed structures.", "reaction": "AlCl3(g) → AlCl3*", "its_energy_eV": {"covered": {"rev-vdW-DF2": -0.36, "r²SCAN+rVV10": -0.38, "optB88-vdW": -0.49, "RPBE": 0.19, "range": "0.68 eV, 192% of their mean size (0.13 eV without RPBE)", "signs": "differ, but only by RPBE's"}, "clean": {"rev-vdW-DF2": -1.8, "r²SCAN+rVV10": -1.85, "optB88-vdW": -1.84, "RPBE": -0.9}}, "rise_from_the_clean_face_eV": {"rev-vdW-DF2": 1.44, "r²SCAN+rVV10": 1.47, "optB88-vdW": 1.35, "RPBE": 1.09, "range": "0.38 eV, 28% of their mean size (0.12 eV without RPBE)", "signs": "agree"}, "in_rev-vdW-DF2": {"bonded": "it lies clear of the slab", "bonded_on_the_clean_face": "Al to 2 Al and 1 Sc; Cl to 1 Al and 1 Sc; Cl to 1 Sc", "bonds_to_the_slab_Å": "none, and the nearest contact is 5.00 Å", "own_bonds_Å": {"Al1–Cl2": 2.08, "Al1–Cl3": 2.08, "Al1–Cl4": 2.08}, "bader_charge_e": 0.01, "bader_charges_e": {"Al1": 2.35, "Cl2": -0.78, "Cl3": -0.78, "Cl4": -0.78}, "work_function_eV": {"the_layer_alone": 5.17, "with_it": 5.31}, "wavenumbers_cm-1": "14 18 18 42 47 50 137 138 178 366 592 593", "to_the_nearest_spectators_Å": ["Cl3–Cl(l) 3.70", "Al1–Cl(l) 3.71", "Cl2–Cl(l) 3.72"], "structure_Å": "Al1 0.00 0.00 4.95; Cl2 -2.08 -0.04 4.95; Cl3 1.07 -1.78 5.09; Cl4 1.00 1.82 5.00; Cl(l) 2.05 -3.22 1.82; Cl(l) -0.83 -1.70 1.75; Cl(l) -3.94 0.29 1.75"}, "notes": ["AlCl3* is bound differently on the clean face (Al to 2 Al and 1 Sc; Cl to 1 Al and 1 Sc; Cl to 1 Sc), so the two faces' values are of unlike states."], "doubts": ["Some of these results are doubtful; see the notes after them."], "notes_on_the_results": {"doubts": ["In rev-vdW-DF2 1 of 5 starts of AlCl3* didn't stay as they were. The lowest of those bonded to a spectator, or changed or pushed off one, 0.37 eV below the given state, which may be short-lived."]}, "run_times": ["a search for a fragment's layers with the learned potential PET-MAD (80 atoms): 886 s on 16 vCPUs (AMD EPYC).", "anneals by molecular dynamics, and relaxations with a learned potential, and not DFT (74 atoms): 28 s on one shared H100.", "relaxations with a learned potential, and not DFT, 2 runs (74 to 78 atoms): 1 to 2 s each on one shared H100.", "rev-vdW-DF2 relaxation of a slab in our DFT code, 9 runs (74 to 78 atoms): 23 to 173 s each on 16 vCPUs (AMD EPYC, Intel Xeon).", "rev-vdW-DF2 single point on a slab in our DFT code, with a search for lower electronic states, 4 runs (74 to 78 atoms): 25 to 179 s each on 16 vCPUs (AMD EPYC).", "a search for a fragment's poses with the learned potential PET-MAD (68 atoms): 628 s on 16 vCPUs (AMD EPYC).", "a search for a fragment's poses among spectators with the learned potential PET-MAD (78 atoms): 374 s on 16 vCPUs (AMD EPYC).", "r²SCAN+rVV10 single point on a slab in our DFT code, with a search for lower electronic states, 2 runs (74 to 78 atoms): 75 to 120 s each on 16 vCPUs (AMD EPYC, Intel Xeon).", "optB88-vdW single point on a slab in our DFT code, with a search for lower electronic states, 2 runs (74 to 78 atoms): 33 to 51 s each on 16 vCPUs (AMD EPYC, Intel Xeon).", "RPBE single point on a slab in our DFT code, with a search for lower electronic states, 2 runs (74 to 78 atoms): 18 to 25 s each on 16 vCPUs (AMD EPYC).", "rev-vdW-DF2 force constants of an adsorbate by finite differences in our DFT code (78 atoms): 290 s on 16 vCPUs (Intel Xeon)."]}